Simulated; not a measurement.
{"formula": "Ni3Sn", "space_group": "P6_3/mmc", "property": "Bader charges", "method": {"name": "r²SCAN, with Bader's analysis of the density", "program": "our DFT code", "known_error": "In our tests on over 100 crystals, our DFT code's and VASP's mean charges of an element differed by 0.01 e in the median, and by about 0.3 e at most, in perchlorates, where our DFT code's match a calculation with all the electrons."}, "notes": ["A Bader charge is not an oxidation state: in a salt it's usually smaller, and in an alloy it also counts how the atoms share the space.", "Our own script averages the atoms' charges, and gives any maximum of the density on a bond between two like atoms of a non-metal or metalloid to those atoms.", "Electrons between the atoms, as in an electride, count as an atom's unless the density has a maximum there.", "The values leave out spin–orbit coupling."], "values": {"mean_charges_e": {"Ni": -0.18, "Sn": 0.54}, "mean_basin_volumes_Å3": {"Ni": 11.7, "Sn": 15.2}}, "structure": {"cell": {"a": 5.245, "c": 4.207}, "sites": [["Ni", "6h", 0.8406, 0.6812, 0.25], ["Sn", "2c", "1/3", "2/3", 0.25]], "relaxed_in": "r²SCAN", "starting_structure": "a measured one from the Crystallography Open Database"}, "ground_state": {"method": "r²SCAN", "program": "our DFT code", "energy_above_hull_meV_per_atom": 8, "magnetic_order": "none"}, "run_times": {"this_property": ["Our DFT code, r²SCAN single point with Bader charges (8 atoms, 1,200 k-points): 12 s on 4 vCPUs (AMD EPYC)."]}}